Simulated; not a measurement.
{"formula": "Ca3Cu7Ag2", "space_group": "R-3m", "property": "optical response and colour of a metal", "method": {"name": "r²SCAN", "program": "dft", "known_error": "In our tests on 21 metals, its reflectance near 633 nm missed the measured one by 4 percentage points in the median, but by 19 to 28 in copper, TiN and AuAl₂, and in an earlier test by 38 in VN."}, "notes": ["The spectrum is that of independent particles, without local fields or spin–orbit coupling. The free electrons' damping isn't calculated, but taken as 0.1 eV. The transitions between bands are smeared by 0.1 eV, and their lifetimes, which would smooth peaks and dips, are left out.", "A reflectance is a flat surface's at normal incidence, and the colour is that of its mirror reflection in daylight. They and ε are means over polarisations. The film is free-standing and has that mean ε, and the sunlight is AM1.5G. The sphere is far smaller than the wavelength, and a value for a range is a mean over photon energy.", "r²SCAN puts the filled d bands of Cu too high, so any transitions from them begin too low, in a true metal by some tenths of an eV.", "The lowest plasmon is taken as the first energy at which ε₁ rises through zero with an ε₂ under 2, or under 5 if that zero is sharp. The strongest peak of energy loss can lie far higher. Over 8 eV ε₁ often grazes zero, so the plasmon can be many eV wide, and another zero could have counted. Its energy hasn't been tested against measurement."], "values": {"unscreened_plasma_energy_of_free_electrons_eV": 4.46, "least_unscreened_plasma_energy_over_polarisations_eV": 4.31, "polarisation_of_plasmon_and_onset": "none, as they are those of the mean ε", "lowest_plasmon_eV": 8.96, "interband_onset_eV": null, "reflectance_percent": {"450 nm": 54, "550 nm": 64, "633 nm": 75, "650 nm": 78}, "permittivity_at_633_nm": {"ε1": -10, "ε2": 6.3}, "interband_ε2": {"0.5 eV": 125, "0.75 eV": 70, "1 eV": 33, "1.25 eV": 21, "1.5 eV": 12, "2 eV": 6.3, "3 eV": 6.2, "5 eV": 4.6}, "plasmonic_quality_−ε1/ε2_at_633_nm": 1.6, "colour_CIELAB": {"L*": 84, "a*": 4, "b*": 9, "C*": 10}, "sunlight_absorbed_by_an_opaque_piece_percent": 25, "daylight_through_a_10_nm_film_percent": 45, "width_of_hyperbolic_range_eV": 0.0, "absorption_of_a_small_sphere_in_water_um2_per_um3": {"400 to 700 nm": 32, "700 to 1350 nm": 2.5}, "mean_interband_ε2_from_800_to_2500_nm": 46}, "structure": {"cell": {"a": 5.226, "c": 25.773}, "sites": [["Ca", "3a", 0, 0, 0], ["Ca", "6c", 0, 0, 0.1411], ["Cu", "3b", 0, 0, 0.5], ["Cu", "18h", 0.1651, 0.8349, 0.4191], ["Ag", "6c", 0, 0, 0.332]], "relaxed_in": "r²SCAN", "starting_structure": "a calculated one from the Alexandria database"}, "ground_state": {"method": "r²SCAN", "program": "dft", "energy_above_hull_meV_per_atom": 67, "magnetic_order": "none"}, "notes_on_the_results": {"notes": ["The free electrons' plasma energy is 4.46 eV (4.3 across c and 4.7 along c). With the transitions between bands, the lowest plasmon lies at 8.96 eV, where the mean ε₁ rises through zero and ε₂, with the free electrons' part, is 1.4.", "The mean ε₂ of the transitions between bands is already over 1 at 0.3 eV, the lowest energy that is looked at, so no onset is given. A clear window, in which it stays under 1 just above the plasmon, is looked for only where the plasmon lies under 5 eV.", "The absorption of a small sphere of it in water has no strong, clear peak between 0.5 and 5 eV, but rises to 93 μm² per μm³ by 5 eV. The sphere's plasmon needs ε₁ near −3.5 and a small ε₂."]}, "run_times": {"this_property": ["r²SCAN single point with independent-particle optics (12 atoms, 338 k-points, 169-point k-mesh for the optics, 178 bands, k·p interpolation between the k-points): 4.5 min on 4 vCPUs (Intel Xeon)."]}}